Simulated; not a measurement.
{"material": "Pnma Cr₃C₂(001) on Fm-3m Rh₂P(100)", "family": "joints between two conductors", "design": {"substrate": "Rh2P", "film": "Cr3C2", "fit": 1}, "method": "One abrupt interface between two stoichiometric slabs in vacuum, at 0 K, with the film strained to the substrate. Indices are on the axes of each space group's standard setting. Each crystal was relaxed beforehand in r²SCAN+rVV10 in VASP. The learned potential PET-MAD ranked its faces and endings, and with D3 chose the arrangement, and but for magnetic metals and some other magnets set the film's thinning and inner displacements and each slab's far face, which DFT holds as they are. r²SCAN+rVV10 in our DFT code (PAW, 480 eV, dipole correction) relaxed up to 6 Å on each side of the interface, and the same atoms of each slab alone, for up to three pairs of endings. The values are those of the pair with the highest work of separation less the cost of its two cuts, which is the potential's less what the bare slabs gain in DFT.", "check_against_measurements": {"summary": "The works were compared with published values for 30 pairs. The 6 pairs of solid elements, whose values rest on estimated surface energies, were 0.27 J/m² off (root mean square), but the 24 of a metal on a carbide, nitride or boride, mostly measured as liquid drops and then raised by 28% (the median by which the solid metals' calculated surface energies exceed their liquids' measured surface tensions), were 1.3 J/m² too high on average, and their differences hardly beat predicting none (1.15 against 1.26 J/m²). The work functions of 41 faces, nearly all of elements, were 0.31 eV off, and 0.11 eV too low on average. Works between other compounds, and the distance, are unchecked. About a fifth of the library was added after this comparison: most of its magnets, ordered alloys and semimetals, every crystal of over 24 atoms, and those with Pr, Nd or a noble gas.", "properties": {"work of separation": {"bar": "missed, with an error in a change of 1.18 J/m², against a bar of 0.45 and 1.44 for predicting no change", "least_change_taken_as_resolved": "1.45 J/m²"}, "contact potential": {"bar": "missed, with an error in a change of 0.41 eV, against a bar of 0.30 and 0.82 for predicting no change", "least_change_taken_as_resolved": "0.45 eV"}}}, "warnings": ["Cr₃C₂ is taken to have no magnetic order, and so has no spin here, whether or not r²SCAN would give it a moment.", "Nothing tests how far the two crystals would react in time, or whether this interface could be grown. Other faces, endings or oxygen contents can give very different values."], "substrate": {"formula": "Rh2P", "space_group": "Fm-3m", "lattice_lengths_A": [5.498, 5.498, 5.498], "face": "(100)", "cells_in_the_ending": 1, "outer_planes_before_relaxing": "Rh₂, P at 1.4 Å, Rh₂ at 2.7 Å", "on_the_relaxed_bare_face": "each element's outermost atom lies at a depth of 0.0 Å for Rh and 1.2 Å for P", "bare_work_function_eV": 4.7}, "film": {"formula": "Cr3C2", "space_group": "Pnma", "lattice_lengths_A": [5.432, 2.79, 11.383], "face": "(001)", "cells_in_the_ending": 1, "outer_planes_before_relaxing": "Cr, CrC at 0.4 Å, CrC at 1.8 Å, Cr at 2.2 Å", "on_the_relaxed_bare_face": "each element's outermost atom lies at a depth of 0.0 Å for Cr and 0.4 Å for C", "note": "The lattice lengths are the unstrained crystal's, and the bare levels the strained film's.", "bare_work_function_eV": 4.78}, "fit": "2 cells of Cr₃C₂(001) on 2 of Rh₂P(100), with [010] along [001], in 30.2 Å² and 70 atoms; the film is strained by +1.2% and −1.5% in the plane and +0.3% along its normal", "values": {"work_of_separation_J_per_m2": 5.33, "shortest_distance_across_A": 2.18, "contact_potential_eV": 0.08}, "standard_errors": {}, "definitions": {"work_of_separation_J_per_m2": "The energy to part the interface into two relaxed slabs, with the film still strained.", "shortest_distance_across_A": "The shortest distance between an atom of the substrate and one of the film.", "contact_potential_eV": "The film's work function less the substrate's, on the bare faces that join."}, "search": ["the learned potential PET-MAD, with D3's dispersion, relaxed 32 placings of 4 pairs of endings, and has a work of separation of 5.60 J/m² for this one", "Rh₂P ends, before relaxing and in one cell of its face, in Rh₂, P at 1.4 Å, Rh₂ at 2.7 Å", "Cr₃C₂ ends, before relaxing and in one cell of its face, in Cr, CrC at 0.4 Å, CrC at 1.8 Å, Cr at 2.2 Å"], "other_endings": ["in the same DFT with Cr₃C₂ ending in CrC, CrC at 0.9 Å, Cr at 2.3 Å, CrC at 2.7 Å, which ranks 1.09 J/m² behind: contact potential −0.42 eV and work of separation 4.24 J/m², with a bare work function of 4.28 eV for Cr₃C₂ and C–Rh nearest across (its joined cell's furthest atom, of C, moved 0.48 Å)"], "bonding": "shortest distance across 2.18 Å (C–Rh, the film's atom first); contacts within 1.17 times their covalent radii and 0.7 Å of both atoms' shortest: C–Rh 6.6 per nm² at 2.18 Å, Cr–Rh 39.7 per nm² at 2.42–2.79 Å", "structure": {"cell_A": [[3.888, 3.888, 0.0], [-3.888, 3.888, 0.0], [0.0, 0.0, 38.4]], "symbols": "P Rh Rh P Rh Rh P Rh Rh P Rh Rh P Rh Rh P Rh Rh P Rh Rh P Rh Rh P Rh Rh P Rh Rh C Cr Cr C Cr Cr C C Cr Cr C Cr Cr C Cr Cr C C Cr Cr C Cr Cr C Cr Cr C C Cr Cr C Cr Cr C Cr Cr C C Cr Cr", "substrate_atoms": 30, "positions_from_the_learned_potential_A": [[1.94, 1.94, 7.3], [0.0, 1.94, 8.51], [1.95, 3.89, 8.51], [-3.89, 3.89, 9.89], [-1.94, 3.89, 11.26], [-0.0, 1.94, 11.26], [1.94, 1.94, 12.62], [-0.0, 1.94, 13.99], [-1.94, 3.89, 13.99], [-3.89, 3.89, 15.36], [-1.94, 3.88, 16.7], [0.01, 5.83, 16.7], [1.94, 1.95, 18.06], [0.04, 1.92, 19.58], [-1.87, 3.88, 19.38], [-1.94, 1.94, 7.3], [0.0, 5.83, 8.51], [-1.94, 3.89, 8.51], [0.0, 3.89, 9.89], [1.94, 3.89, 11.26], [-0.0, 5.83, 11.26], [1.94, 5.83, 12.62], [0.0, 5.83, 13.99], [1.94, 3.89, 13.99], [0.0, 3.89, 15.36], [1.95, 3.89, 16.77], [-0.0, 1.94, 16.77], [-1.9, 1.91, 18.14], [0.01, 5.77, 19.38], [1.97, 3.85, 19.59], [-1.88, 5.77, 31.1], [2.01, 3.82, 30.92], [-0.02, 5.85, 30.57], [0.07, 3.82, 30.4], [1.78, 2.12, 29.0], [1.28, 4.56, 28.81], [-0.15, 5.98, 28.58], [0.7, 3.19, 27.43], [-0.73, 4.63, 27.22], [2.64, 3.2, 26.84], [0.35, 5.49, 25.69], [0.49, 3.41, 25.41], [-1.46, 5.35, 24.87], [2.3, 3.54, 24.61], [0.7, 5.13, 23.44], [1.21, 2.68, 23.05], [-1.24, 5.13, 22.83], [1.81, 4.03, 21.7], [-0.65, 6.5, 21.57], [-0.15, 4.04, 21.24], [-3.83, 3.83, 31.1], [0.07, 1.88, 30.92], [-1.96, 3.91, 30.57], [-1.87, 1.88, 30.4], [-0.17, 0.17, 29.0], [-0.67, 2.61, 28.81], [-2.09, 4.04, 28.58], [-1.24, 1.24, 27.43], [-2.68, 2.68, 27.22], [0.69, 1.26, 26.84], [-1.59, 3.54, 25.69], [-1.46, 1.47, 25.41], [-3.4, 3.41, 24.88], [0.36, 1.59, 24.61], [-1.24, 3.2, 23.44], [-0.73, 0.74, 23.06], [-3.18, 3.19, 22.85], [-0.14, 2.08, 21.7], [-2.6, 4.54, 21.57], [-2.1, 2.1, 21.31]], "relaxed_positions_A": [[1.94, 1.94, 7.3], [0.0, 1.94, 8.51], [1.95, 3.89, 8.51], [-3.89, 3.89, 9.89], [-1.94, 3.89, 11.26], [-0.0, 1.94, 11.26], [1.94, 1.94, 12.62], [0.0, 1.94, 13.99], [-1.94, 3.89, 13.99], [-3.89, 3.89, 15.36], [-1.95, 3.88, 16.71], [0.01, 5.83, 16.71], [1.93, 1.95, 18.07], [0.06, 1.92, 19.61], [-1.87, 3.88, 19.4], [-1.94, 1.94, 7.3], [0.0, 5.83, 8.51], [-1.94, 3.89, 8.51], [0.0, 3.89, 9.89], [1.94, 3.89, 11.26], [-0.0, 5.83, 11.26], [1.94, 5.83, 12.62], [0.0, 5.83, 13.99], [1.94, 3.89, 13.99], [0.0, 3.89, 15.36], [1.94, 3.9, 16.78], [-0.01, 1.94, 16.78], [-1.91, 1.91, 18.18], [0.01, 5.76, 19.4], [1.97, 3.83, 19.61], [-1.89, 5.78, 31.13], [2.0, 3.83, 30.96], [-0.03, 5.86, 30.6], [0.06, 3.83, 30.43], [1.77, 2.12, 29.04], [1.27, 4.56, 28.84], [-0.16, 5.99, 28.61], [0.7, 3.19, 27.47], [-0.74, 4.63, 27.25], [2.63, 3.21, 26.87], [0.37, 5.47, 25.72], [0.49, 3.4, 25.45], [-1.44, 5.33, 24.91], [2.31, 3.52, 24.65], [0.68, 5.15, 23.48], [1.21, 2.68, 23.11], [-1.25, 5.14, 22.84], [1.78, 4.05, 21.77], [-0.68, 6.53, 21.59], [-0.16, 4.05, 21.31], [-3.83, 3.83, 31.13], [0.06, 1.88, 30.96], [-1.97, 3.92, 30.6], [-1.88, 1.88, 30.43], [-0.18, 0.18, 29.04], [-0.68, 2.62, 28.84], [-2.1, 4.04, 28.61], [-1.25, 1.25, 27.47], [-2.69, 2.69, 27.25], [0.69, 1.26, 26.87], [-1.58, 3.52, 25.72], [-1.45, 1.45, 25.45], [-3.38, 3.39, 24.91], [0.37, 1.58, 24.65], [-1.26, 3.21, 23.48], [-0.73, 0.74, 23.12], [-3.19, 3.19, 22.85], [-0.16, 2.11, 21.77], [-2.64, 4.57, 21.59], [-2.1, 2.11, 21.36]], "largest_force_eV_per_A": 0.007}, "run_times": ["structure search with the learned potential PET-MAD and D3 (70 atoms): 144 s on 16 vCPUs (AMD EPYC).", "r²SCAN+rVV10 relaxation of a slab in our DFT code, 5 runs (30 to 70 atoms): 51 to 315 s each on 16 vCPUs (Intel Xeon).", "r²SCAN+rVV10 single point of a slab in our DFT code, 5 runs (30 to 70 atoms): 27 to 115 s each on 16 vCPUs (Intel Xeon)."]}